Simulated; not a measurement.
{"material": "amorphous HfO₂", "defect": "Gd in place of Hf", "method": "These results are calculated by density functional theory, in the hybrid HSE06 unless a key names another functional. The film is modelled by 6 periodic cells, with no surface, which were chosen from 12 for a low energy and a wide gap. First the learned potential PET-MAD-S 1.6 quenched them from the melt at about 70 K/ps, with springs to keep hot anions from pairing. r²SCAN then aged each by keeping whichever of over 100 local disturbances lowered it, and r²SCAN+rVV10 relaxed it to zero stress. Plain r²SCAN then relaxed its atoms once more. Each site is a random Hf atom of a cell. The film only relaxes about the defect, and isn't melted or annealed with it, so an impurity that was there during growth may be bonded otherwise. Our plane-wave PAW DFT code relaxed each charge at fixed volume and spin, first in r²SCAN (500 eV) from distorted starts and from the neighbouring charges' structures, and then in HSE06 (450 eV) from the best of those, at Γ. Spin–orbit coupling and zero-point motion are left out. Charged cells have Kumagai and Oba's correction, and vertical levels that of Gake et al., both in our own code, with the film's dielectric constants from perturbation theory in r²SCAN, at Γ in one to three of its cells.", "known_error": "In our tests, mostly on vacancies, H and main-group guests in oxides and nitrides, a site's thermodynamic level in HSE06 moved by 0.05 eV in VASP at the same structures (root mean square), by 0.2 in a cell four times as large, and by 0.2 with 60% more starts, which moved a mean of six sites by 0.1. Most hardly moved, and a few by 1 eV or more. Those starts moved HSE06's vertical levels by 0.4 eV, and formation energies in both HSE06 and r²SCAN by 0.2, apart from two sites in Si₃N₄. Where we compared them, HSE06's gaps of such cells lay from about 1.5 eV under measured ones (SiO₂ and AlN) to about 1 over (Nb₂O₅), so whether a level near an edge is in a real film's gap isn't settled.", "check_against_measurements": "In HSE06, eleven vertical levels in amorphous oxides were 0.9 eV from measured absorption, photoemission and detrapping energies (root mean square), which misses our bar of 0.6, though an absorption also has the attraction that these leave out. The error in a change was 1.2 eV, against 2.1 for predicting none. HSE06's thermodynamic levels in two silicate glasses failed against redox potentials in melts: under 80% of pairs were in order, and changes were worse than predicting none. A melt compensates each charge and these cells don't, and the errors follow the defect's charge, by about 1 eV for each unit.", "warnings": ["Where a relaxed state has an unpaired hole on the film's anions, its spin was only tried parallel to the 4f shell's."], "definitions": "A level is the Fermi level at which two relaxed charges are equal in energy, whatever barrier lies between them. A vertical level keeps the atoms of its first charge, and has no attraction between electron and hole. Each method's edges are its own highest filled and lowest empty levels of the same cell with nothing added. They can be tail states, and they and the film's own traps can lie on the miscoordinated atoms that a fast quench leaves. U is the level at which a charge gains an electron less that at which it loses one. It is given only at sites where every carrier is on or beside the defect, and the spin on the Gd changes in both steps with no bond between anions made or broken, so its mean needn't be the difference of the mean levels. A carrier counts as spread if under about half of it lies in a sphere of 15 atoms' volume. So small a cell can't hold a shallow, hydrogen-like state. A state with no unpaired electron is spin-restricted. Each method has its own state of each charge, which is the lowest that it found, except that one with a spread carrier has to be 0.7 eV lower to count, and one with a carrier trapped elsewhere 0.5 eV. Charges that weren't tried can be lower, as the film itself can trap further carriers. A bond is any contact within 0.45 Å of the covalent radii's sum that no third atom bridges at over 80°. Formation energies have the Fermi level at the method's own valence edge, and exchange atoms with hcp Gd and hcp Hf. They leave out what the glass itself gained, where undoing the defect shows a gain. If the Gd held all the change, its formal valence would be the charge plus 4. An atom's spin or share is that in its Voronoi cell.", "charges_tried": ["0", "−1"], "site": "4 of 6", "place_angstrom": [1.67, 1.64, 9.66], "bonds_of_the_Hf_that_was_there_in_r2scan": "O at 1.99, O at 2.03, O at 2.07, O at 2.07, O at 2.10, O at 2.12 Å", "the_host_cells_atoms_by_number_of_bonds_in_r2scan": {"Hf": {"5": 1, "6": 12, "7": 23}, "O": {"2": 1, "3": 48, "4": 23}}, "structure_before_relaxing_made_from_the_r2scan_host": {"lattice_angstrom": [[10.731, 0.354, -0.204], [0.352, 11.184, -0.263], [-0.196, -0.263, 11.079]], "positions_angstrom": {"Hf1": [8.15, 4.39, 10.36], "Hf2": [6.52, 8.17, 0.96], "Hf3": [5.05, 9.75, 4.28], "Hf4": [5.68, 4.62, 1.51], "Hf5": [9.13, 2.59, 6.93], "Hf6": [9.93, 0.0, 9.22], "Hf7": [9.82, 0.9, 3.98], "Hf8": [9.76, 9.43, 1.29], "Hf9": [4.0, 7.22, 2.78], "Hf10": [4.37, 0.43, 7.4], "Hf11": [1.1, 4.89, 3.71], "Hf12": [6.21, 9.71, 9.57], "Hf13": [2.88, 9.16, 7.96], "Hf14": [6.88, 1.65, 9.15], "Hf15": [8.8, 4.62, 2.67], "Hf16": [0.75, 5.02, 8.54], "Hf17": [2.84, 2.95, 1.49], "Hf18": [4.22, 3.53, 9.6], "Hf19": [8.93, 1.56, 1.19], "Hf20": [5.09, 0.73, 1.25], "Hf21": [7.72, 10.66, 6.11], "Hf22": [0.79, 6.07, 0.69], "Hf23": [3.02, 6.62, 5.92], "Hf24": [1.5, 8.84, 3.81], "Hf25": [3.48, 6.77, 10.52], "Hf26": [1.32, 0.41, 6.57], "Hf27": [8.81, 7.66, 9.38], "Hf28": [3.44, 3.35, 5.3], "Hf29": [8.58, 8.11, 4.08], "Hf30": [6.67, 1.88, 3.67], "Hf31": [6.2, 4.93, 4.94], "Hf32": [9.03, 5.56, 6.01], "Hf33": [1.25, 0.03, 1.23], "Hf34": [10.7, 8.42, 6.75], "Hf35": [5.88, 6.75, 8.15], "O36": [5.63, 9.95, 0.49], "O37": [5.1, 6.67, 1.01], "O38": [7.47, 6.11, 9.5], "O39": [10.81, 1.42, 2.28], "O40": [2.19, 3.48, 8.79], "O41": [7.95, 0.95, 5.09], "O42": [9.07, 11.05, 2.36], "O43": [10.54, 1.93, 5.62], "O44": [8.76, 2.49, 3.21], "O45": [7.03, 6.04, 6.59], "O46": [2.13, 6.72, 3.82], "O47": [0.91, 9.97, 7.49], "O48": [4.83, 2.74, 2.04], "O49": [7.5, 5.55, 1.09], "O50": [7.88, 6.13, 4.14], "O51": [3.53, 10.28, 5.97], "O52": [2.49, 0.38, 8.3], "O53": [5.38, 7.78, 9.98], "O54": [5.5, 0.1, 5.78], "O55": [1.67, 4.58, 1.75], "O56": [1.22, 2.21, 0.44], "O57": [6.34, -0.13, 8.14], "O58": [2.55, 7.16, 1.2], "O59": [5.06, 2.26, 8.2], "O60": [8.18, 8.28, 2.1], "O61": [4.12, 7.58, 7.42], "O62": [6.98, 1.55, 1.65], "O63": [10.22, 4.3, 7.11], "O64": [2.44, 3.2, 3.6], "O65": [2.91, 1.73, 6.24], "O66": [9.73, 9.28, 8.5], "O67": [1.78, 5.71, 10.11], "O68": [10.23, 11.03, 0.0], "O69": [3.05, 0.75, 1.72], "O70": [9.72, 6.76, 7.74], "O71": [7.91, 3.78, 5.74], "O72": [10.1, 5.19, 10.02], "O73": [3.5, 1.85, 10.62], "O74": [8.49, 0.78, 7.7], "O75": [9.36, 9.54, 5.64], "O76": [4.84, 5.41, 3.28], "O77": [4.58, 10.01, 8.48], "O78": [1.73, 8.3, 5.84], "O79": [1.09, 10.66, 4.57], "O80": [3.34, 9.27, 3.18], "O81": [6.86, 3.97, 3.11], "O82": [3.91, 4.5, 0.41], "O83": [5.89, 0.49, 10.49], "O84": [5.64, 8.46, 2.71], "O85": [1.08, 9.51, 1.84], "O86": [5.39, 2.95, 4.89], "O87": [10.1, 4.61, 4.29], "O88": [6.19, 3.38, 10.49], "O89": [7.15, 8.39, 8.21], "O90": [10.33, 7.99, -0.09], "O91": [2.65, 8.36, 9.71], "O92": [4.42, 7.64, 4.81], "O93": [6.98, 9.12, 4.89], "O94": [10.78, 1.75, 8.21], "O95": [1.06, -0.29, 10.27], "O96": [4.49, 5.06, 6.08], "O97": [8.91, 12.51, 9.95], "O98": [8.02, 9.16, -0.31], "O99": [4.52, 5.47, 9.13], "O100": [-0.42, 8.39, 3.39], "O101": [1.52, 6.6, 7.56], "O102": [5.43, 0.21, 3.24], "O103": [2.0, 4.79, 5.6], "O104": [8.94, 3.34, 11.97], "O105": [10.29, 6.02, 2.15], "O106": [8.04, 3.32, 8.59], "O107": [10.03, 7.14, 5.25], "Gd108": [1.67, 1.64, 9.66]}}, "gap_in_hse06_ev": 5.55, "gap_in_r2scan_ev": 4.42, "levels": [{"charges": "0/−1", "above_valence_edge_in_hse06_ev": 1.07, "below_conduction_edge_in_hse06_ev": 4.48, "above_valence_edge_in_r2scan_ev": 0.56, "notes_on_hse06": ["Here a carrier lies mainly on the film's atoms beyond the defect's first neighbours at charge 0, in a trap that the film has anyway or that the defect made."]}], "states_in_hse06": [{"charge": "0", "unpaired_electrons": 8, "carriers": "some trapped elsewhere in the film", "lowest_of_the_charges_tried_at_fermi_levels": "below 1.07 eV", "formation_energy_in_r2scan_ev": 3.24, "bonds_of_the_added_Gd": "O at 2.10, O at 2.18, O at 2.18, O at 2.34, O at 2.35, O at 2.52 Å", "atoms_with_most_spin": [{"atom": "Gd108", "spin": 6.97}, {"atom": "O44", "spin": 0.72, "from_the_added_atom_angstrom": 6.1, "bonds": "Hf at 2.11, Hf at 2.21, Hf at 2.29 Å"}, {"atom": "O39", "spin": 0.23, "from_the_added_atom_angstrom": 4.7, "bonds": "Hf at 2.08, Hf at 2.13, Hf at 2.16 Å"}], "other_minima": [{"uncorrected_energy_over_this_in_hse06_ev": 0.3, "unpaired_electrons": 8}, {"uncorrected_energy_over_this_in_hse06_ev": 0.73, "unpaired_electrons": 8, "carriers": "on or beside the defect"}], "unpaired_electrons_tried_in_either_method": [8], "starts": {"HSE06": 3, "r²SCAN": 10}, "largest_force_ev_per_angstrom": 0.031, "relaxed_positions_of_atoms_that_moved_over_0.15_angstrom": {"Hf4": [5.7, 4.56, 1.69], "Hf5": [9.24, 2.72, 6.98], "Hf7": [9.68, 0.64, 4.06], "Hf8": [9.78, 9.36, 1.14], "Hf13": [2.59, 9.37, 8.59], "Hf16": [1.05, 5.36, 8.16], "Hf18": [4.37, 3.54, 9.67], "Hf19": [8.78, 1.48, 1.21], "Hf21": [7.7, 10.86, 5.96], "Hf22": [0.74, 5.87, 0.61], "Hf23": [3.09, 7.07, 6.08], "Hf24": [1.48, 8.76, 3.55], "Hf26": [1.46, 0.22, 6.28], "Hf28": [3.29, 3.64, 6.05], "Hf29": [8.42, 8.17, 3.91], "Hf30": [6.05, 1.81, 3.9], "Hf34": [10.64, 8.71, 6.64], "O39": [10.65, 1.32, 2.28], "O40": [2.56, 3.7, 8.27], "O41": [7.78, 1.13, 4.87], "O42": [9.01, 10.9, 2.28], "O43": [10.5, 1.7, 5.69], "O44": [9.13, 2.5, 3.22], "O47": [0.84, 10.13, 7.41], "O48": [4.73, 2.7, 2.3], "O49": [7.48, 5.41, 1.19], "O51": [3.64, 10.27, 5.77], "O52": [2.39, 0.34, 8.15], "O54": [5.48, 0.39, 5.62], "O55": [1.7, 4.44, 1.89], "O57": [6.24, -0.2, 8.02], "O58": [2.56, 6.94, 1.28], "O60": [8.24, 8.13, 1.9], "O61": [4.12, 7.78, 7.64], "O62": [6.87, 1.51, 1.86], "O63": [10.33, 4.43, 7.16], "O64": [2.42, 3.6, 4.29], "O66": [9.56, 9.43, 8.33], "O70": [9.93, 6.85, 7.72], "O71": [7.99, 3.89, 5.81], "O72": [10.13, 4.95, 10.17], "O73": [3.6, 1.9, 10.73], "O74": [8.33, 0.92, 7.61], "O75": [9.47, 10.07, 5.29], "O76": [5.0, 5.45, 3.37], "O77": [4.44, 10.13, 8.66], "O78": [1.53, 8.37, 5.58], "O79": [1.17, 10.63, 4.25], "O80": [3.38, 9.17, 3.05], "O81": [6.92, 3.78, 3.3], "O85": [1.06, 9.48, 1.66], "O86": [5.17, 3.15, 5.21], "O87": [10.12, 4.85, 4.4], "O90": [10.37, 7.87, -0.21], "O91": [2.77, 8.45, 10.26], "O94": [10.47, 1.88, 8.42], "O95": [1.06, -0.46, 10.15], "O96": [4.51, 5.39, 6.28], "O100": [-0.45, 8.27, 3.25], "O101": [1.57, 7.45, 7.87], "O102": [5.16, 0.14, 3.17], "O103": [1.88, 5.33, 6.26], "O104": [8.84, 3.24, 12.03], "O107": [9.68, 7.47, 5.32], "Gd108": [1.63, 1.9, 9.46]}}, {"charge": "−1", "unpaired_electrons": 7, "carriers": "on or beside the defect", "lowest_of_the_charges_tried_at_fermi_levels": "above 1.07 eV", "formation_energy_in_r2scan_ev": 3.8, "correction_included_in_hse06_ev": 0.08, "bonds_of_the_added_Gd": "O at 2.15, O at 2.21, O at 2.21, O at 2.27, O at 2.27, O at 2.30 Å", "atoms_with_most_spin": [{"atom": "Gd108", "spin": 6.96}], "unpaired_electrons_tried_in_either_method": [7], "starts": {"HSE06": 1, "r²SCAN": 15}, "largest_force_ev_per_angstrom": 0.03, "relaxed_positions_of_atoms_that_moved_over_0.15_angstrom": {"O40": [2.36, 3.66, 8.69], "O56": [1.27, 2.18, 0.64], "O73": [3.66, 1.86, 10.76], "O94": [10.74, 1.62, 8.03]}}]}